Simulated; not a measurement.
{"formula": "Ti5Ta2Nb4", "space_group": "C2/m", "property": "orbital make-up of the electronic states", "method": {"name": "r²SCAN, with Löwdin's projections of the states", "program": "our DFT code", "known_error": "In our tests on 61 crystals, our DFT code and VASP agreed within 0.05 eV on a centre and 1 point on a share nine times in ten, but another choice of orbitals often changes a share by 10 to 60% of itself, and typically moves a centre by 0.1 eV, or by 0.3 for an early metal's d and 0.7 for a metal's p."}, "notes": ["Our DFT code projects the states on free atoms' orbitals, made orthogonal by Löwdin's method, and our own script averages over energy, so counts and shares are approximate.", "A shell's centre is the mean energy of the middle 80% of its filled states, over all its element's atoms, and its marks are the means around their 10% and 90% points. Its count includes its share of the bonds, so a formally empty shell has one too.", "Energies are from the Fermi level, and states are counted down to −17 eV. A shell may have gaps between its marks, so its centre is a mean and needn't be a level. Weight in a distant band can pull a mark far out, and the centre too.", "Densities of states are of both spins, and are converged to about 5%, except beside narrow peaks and in dips. Those at the Fermi level are averaged over about 0.1 eV, so beside a steep edge they take in its tail.", "The rest of the states lies in shells that aren't named, such as most elements' outer s, or in no orbital, as between the atoms. Most metals' empty p shells aren't projected on, so their neighbours' counts and shares take in part of that weight.", "These states are calculated without spin–orbit coupling, which would split Ta 5d."], "caution": "The crystal's structure or ground state is in some doubt; see the notes after the results.", "values": {"filled_shells": {"Ti 3d": {"electrons_per_atom": 2.8, "centre_eV": -1.14, "lower_mark_eV": -2.7, "upper_mark_eV": -0.2}, "Ta 5d": {"electrons_per_atom": 4.1, "centre_eV": -1.68, "lower_mark_eV": -3.3, "upper_mark_eV": -0.3}, "Nb 4d": {"electrons_per_atom": 4.4, "centre_eV": -1.61, "lower_mark_eV": -3.2, "upper_mark_eV": -0.4}}, "states_at_the_fermi_level_per_eV_per_atom": 1.45, "mean_states_per_eV_per_atom_in_ranges_from_the_fermi_level": {"−1.5 to 0 eV": 1.52, "−0.3 to 0 eV": 1.54, "0 to 0.3 eV": 1.33, "0 to 1.5 eV": 0.91}, "shares_at_the_fermi_level_percent": {"Ti 3d": 44, "Nb 4d": 28, "Ta 5d": 13, "the rest": 15}, "states_at_the_fermi_level_per_eV_per_atom_of_its_element": {"Ti 3d": 1.4, "Ta 5d": 1.02, "Nb 4d": 1.13}}, "structure": {"cell": {"a": 16.776, "b": 3.323, "c": 7.218, "beta": 104.04}, "sites": [["Ti", "2a", 0, 0, 0], ["Ti", "4i", 0.1799, 0, 0.9214], ["Ti", "4i", 0.2735, 0, 0.3624], ["Ta", "4i", 0.0906, 0, 0.4539], ["Nb", "4i", 0.3633, 0, 0.8074], ["Nb", "4i", 0.4518, 0, 0.2743]], "relaxed_in": "r²SCAN", "starting_structure": "a calculated one from the Alexandria database"}, "ground_state": {"method": "r²SCAN", "program": "our DFT code", "energy_above_hull_meV_per_atom": 65, "magnetic_order": "antiferromagnetic"}, "notes_on_the_results": {"notes": ["Within 1.5 eV of the Fermi level the density of states, per eV and atom and averaged over about 0.1 eV, is highest (1.64) at −0.75 eV. It stays above half of that from −1.53 to +0.93 eV, which reaches beyond those 1.5 eV. Within 1.5 eV of the Fermi level it is lowest (0.38) at +1.40 eV.", "The remaining notes are on the crystal's structure and ground state.", "Only some starts reach its moments, and DFT often gives such a metal moments that the real one lacks, so this one's may not be real.", "In its magnetic order, a distortion strains the crystal by up to 0.6% and shifts atoms by up to 0.02 Å, which is averaged out in the structure that is given."]}, "run_times": {"this_property": ["Our DFT code, r²SCAN single point with density of states (22 atoms, 150 k-points, 880-point k-mesh for the density of states, spin-polarised): 5.2 min on 16 vCPUs (AMD EPYC)."]}}